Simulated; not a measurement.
{"formula": "RbKHg2As2", "space_group": "P-3m1", "property": "band gap", "method": {"name": "HSE06, without phonons or spin–orbit coupling, but for the values that name the coupling", "program": "dft", "known_error": "In our tests HSE06 closed several narrow gaps, of up to 0.3 eV, and an optical one of 0.75 eV. A zero can also be false where the real crystal has a lower symmetry."}, "notes": ["The change that spin–orbit coupling makes to the gap is from HSE06 made self-consistent with it.", "A gap that the coupling opens usually lies between inverted bands."], "caution": "The crystal's structure or ground state is in some doubt; see the notes after the results.", "values": {"band_gap_eV": 0.0, "band_gap_with_spin_orbit_eV": 0.14}, "structure": {"cell": {"a": 4.55, "c": 10.084}, "sites": [["Rb", "1a", 0, 0, 0], ["K", "1b", 0, 0, 0.5], ["Hg", "2d", "1/3", "2/3", 0.2624], ["As", "2d", "1/3", "2/3", 0.7424]], "relaxed_in": "r²SCAN+rVV10", "starting_structure": "a calculated one from the Open Quantum Materials Database"}, "ground_state": {"method": "r²SCAN+rVV10", "program": "dft", "energy_above_hull_meV_per_atom": 0, "band_gap_eV": 0.0, "band_gap_with_spin_orbit_eV": 0.0, "magnetic_order": "none"}, "notes_on_the_results": {"notes": ["The valence and conduction bands overlap, by at least 0.05 eV.", "The remaining notes are on the crystal's structure and ground state.", "The ground state's bands, in r²SCAN+rVV10, touch or overlap only slightly, and that functional can close a real gap."]}, "run_times": {"this_property": ["HSE06 single point with band energies (6 atoms, 108 k-points, bands at 4 k-points): 19 s on 16 vCPUs (AMD EPYC).", "HSE06+SOC single point with band energies, 2 runs (6 atoms, 108 k-points, bands at 4 k-points): 2.5 to 3.0 min each on 16 vCPUs (AMD EPYC).", "Together these used 94 vCPU-minutes."]}}